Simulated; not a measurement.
{"formula": "CdZn3O4", "space_group": "Pmn2_1", "property": "Seebeck coefficient against doping and temperature", "of": {"carriers": "holes"}, "method": {"name": "Boltzmann equation at a constant relaxation time, on r²SCAN's bands with spin–orbit coupling", "program": "The DFT code and BoltzTraP2 26.3.1", "known_error": "In our tests on 18 doped crystals with gaps under 1 eV in r²SCAN, it missed 76 measured coefficients by 24 μV/K in the median, and nine in ten by under 100."}, "notes": ["BoltzTraP2 interpolated the bands from 108 k-points that symmetry leaves distinct, and misses further points near the edges by about 1 meV.", "Each mass is that of one parabolic band with as many holes and the same conductivity or Seebeck coefficient. Those are of the holes alone, and count the undoped crystal's own among them.", "The values without an axis are for grains of all orientations side by side.", "While one sign of carrier conducts, the coefficient depends on how the relaxation time changes with energy, and not on its length. The second set of values has scattering in proportion to the density of states, which in doped crystals missed measurements by more, nearly always falling short, and sometimes had the wrong sign.", "Doping only moves the Fermi level in the static crystal's bands, which is crude at 10²¹ per cm³. Phonon drag and polarons are left out, and whether the crystal can be so doped or so heated isn't calculated.", "The remaining notes are on the crystal's structure and ground state.", "The gap of an oxide of Zn, Cd, In or tetravalent Sn in r²SCAN is often half the real one."], "caution": "Some of these results are doubtful; see the notes after them.", "structure": {"cell": {"a": 6.657, "b": 5.757, "c": 5.338}, "sites": [["Cd", "2a", 0, 0.1637, 0], ["Zn", "2a", 0, 0.8226, 0.4986], ["Zn", "4b", 0.2486, 0.3361, 0.5005], ["O", "2a", 0, 0.1585, 0.583], ["O", "2a", 0, 0.8025, 0.129], ["O", "4b", 0.2325, 0.6545, 0.6319]], "relaxed_in": "r²SCAN", "starting_structure": "a calculated one from the Alexandria database"}, "values": {"net_doping_per_cm3": [1e+18, 1e+19, 1e+20, 1e+21], "seebeck_coefficient_microvolt_per_K": {"300 K": [623, 426, 240, 96], "600 K": [726, 537, 342, 166], "900 K": [-111, 555, 398, 210]}, "seebeck_coefficient_with_scattering_by_density_of_states_microvolt_per_K": {"300 K": [509, 316, 156, 52], "600 K": [213, 444, 260, 108], "900 K": [-462, -312, 296, 149]}, "seebeck_coefficient_by_axis_microvolt_per_K": {"a": {"300 K": [608, 412, 231, 95], "600 K": [719, 529, 334, 160], "900 K": [-101, 548, 389, 202]}, "b": {"300 K": [627, 430, 242, 93], "600 K": [724, 534, 339, 162], "900 K": [-95, 552, 393, 205]}, "c": {"300 K": [640, 443, 253, 103], "600 K": [739, 552, 356, 177], "900 K": [-139, 565, 413, 224]}}, "conductivity_over_relaxation_time_1e18_per_ohm_m_s": {"300 K": [0.014, 0.14, 1.4, 13], "600 K": [0.013, 0.13, 1.3, 13], "900 K": [0.047, 0.13, 1.2, 12]}, "conductivity_over_relaxation_time_by_axis_1e18_per_ohm_m_s": {"a": {"300 K": [0.017, 0.16, 1.6, 14], "600 K": [0.014, 0.14, 1.4, 13], "900 K": [0.049, 0.14, 1.3, 12]}, "b": {"300 K": [0.015, 0.15, 1.5, 14], "600 K": [0.014, 0.14, 1.4, 13], "900 K": [0.048, 0.14, 1.3, 13]}, "c": {"300 K": [0.01, 0.1, 1.0, 11], "600 K": [0.011, 0.11, 1.1, 11], "900 K": [0.045, 0.11, 1.1, 11]}}, "undoped_seebeck_coefficient_microvolt_per_K": {"600 K": -542, "900 K": -355}, "undoped_seebeck_coefficient_with_scattering_by_density_of_states_microvolt_per_K": {"600 K": -618, "900 K": -397}, "undoped_seebeck_coefficient_by_axis_microvolt_per_K": {"a": {"600 K": -532, "900 K": -351}, "b": {"600 K": -532, "900 K": -349}, "c": {"600 K": -564, "900 K": -366}}, "undoped_conductivity_over_relaxation_time_1e18_per_ohm_m_s": {"600 K": 0.0035, "900 K": 0.08}, "undoped_conductivity_over_relaxation_time_by_axis_1e18_per_ohm_m_s": {"a": {"600 K": 0.0036, "900 K": 0.081}, "b": {"600 K": 0.0035, "900 K": 0.08}, "c": {"600 K": 0.0034, "900 K": 0.078}}, "undoped_carriers_of_each_sign_per_cm3": {"600 K": 2.1e+16, "900 K": 5.3e+17}, "fermi_level_below_the_valence_band_top_eV": {"300 K": [-0.11, -0.05, 0.02, 0.13], "600 K": [-0.29, -0.17, -0.05, 0.1], "900 K": [-0.48, -0.32, -0.14, 0.06]}, "conductivity_mass_in_electron_masses": {"300 K": [2.0, 2.0, 2.1, 2.2], "600 K": [2.2, 2.2, 2.2, 2.2], "900 K": [2.3, 2.3, 2.3, 2.3]}, "seebeck_mass_in_electron_masses": {"300 K": [2.7, 2.7, 2.9, 3.4], "600 K": [3.3, 3.3, 3.3, 3.5], "900 K": [3.4, 3.4, 3.4, 3.5]}, "highest_power_factor_over_relaxation_time_1e10_W_per_m_K2_s": {"300 K": 12, "600 K": 35, "900 K": 53}, "doping_at_that_power_factor_per_cm3": {"300 K": 1e+21, "600 K": 1e+21, "900 K": 1e+21}, "seebeck_coefficient_at_that_power_factor_microvolt_per_K": {"300 K": 96, "600 K": 166, "900 K": 210}, "with_a_coefficient_of_at_least_100_microvolt_per_K": {"highest_power_factor_over_relaxation_time_1e10_W_per_m_K2_s": {"300 K": 12}, "doping_at_that_power_factor_per_cm3": {"300 K": 9e+20}, "seebeck_coefficient_at_that_power_factor_microvolt_per_K": {"300 K": 101}}, "gap_of_these_bands_eV": 0.77}, "ground_state": {"method": "r²SCAN", "program": "dft", "energy_above_hull_meV_per_atom": 25, "magnetic_order": "none"}, "notes_on_the_results": {"notes": ["The undoped crystal's own electrons and holes change the coefficient by 10 μV/K or more up to 10¹⁹ per cm³ at 900 K, and the second set's often at heavier doping and lower temperature too. Those values, of which some even have their sign reversed, hang on the gap, and on giving electrons and holes the same relaxation time. r²SCAN usually makes a gap too narrow. HSE06 gives these bands a gap of 1.98 eV.", "The bands have a gap of 0.77 eV, against a gap of 0.79 eV without spin–orbit coupling.", "Within 0.3 eV of their top, the valence bands have maxima at Γ (one valley), at Γ (one valley, 0.04 eV lower) and at Γ (one valley, 0.13 eV lower).", "The undoped values hang on the gap, and the coefficient above all on the assumption that electrons and holes have the same relaxation time. At 600 K they hold only for a perfect crystal, since a real one's defects can outnumber so few carriers. At 300 K the gap is too wide for the sums to give them.", "The highest power factor is sought among the dopings of 10¹⁷ to 10²¹ per cm³ that give the coefficient the carriers' own sign, and leave the Fermi level within 0.5 eV of the gap. At 300, 600 and 900 K it is still rising at one of those limits. At 300 K its coefficient is under 100 μV/K in size, so the carriers' own conduction of heat would leave a poor thermoelectric.", "The remaining notes are on the crystal's structure and ground state.", "Learned potentials relaxed some other structures of this formula and put them higher, and DFT didn't calculate them, so one may still be lower."]}, "run_times": {"this_property": ["r²SCAN+SOC single point with band energies, 4 runs (16 atoms, 96 k-points): from 27 s (bands at 4 k-points) to 45 s (bands at 50 k-points) on 16 vCPUs (AMD EPYC), summing to 2.5 min.", "BoltzTraP2, band interpolation and Boltzmann transport (16 atoms, 20 bands, 108 irreducible k-points): 18 s on 4 vCPUs (AMD EPYC).", "BoltzTraP2, band interpolation and search for valleys (16 atoms, 20 bands, 108 irreducible k-points): 11 s on 4 vCPUs (AMD EPYC).", "Together these used 42 vCPU-minutes."]}}